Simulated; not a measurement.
{"formula": "Ba3Si4", "space_group": "P4_2/mnm", "property": "Seebeck coefficient against doping and temperature", "of": {"carriers": "holes"}, "method": {"name": "Boltzmann equation at a constant relaxation time, on HSE06's bands with spin–orbit coupling, as our own script fitted them to its levels and r²SCAN's", "program": "The DFT code and BoltzTraP2 26.3.1", "known_error": "In our tests on five undoped semimetals at 300 K, it had the wrong sign in two, and missed the measured coefficients by 8 to 79 μV/K, while it gave another, Fe₂VAl, a false gap of about 1 eV. In later tests with the DFT code on ScAs and WSi₂, whose bands overlap by over 1 eV, it had the right signs, and missed their small coefficients by up to 7 μV/K. In our tests on 16 doped crystals with gaps under 1 eV in r²SCAN, it missed 66 measured coefficients by 20 μV/K in the median, and nine in ten by under 70. Our checks add no k-points between the lines that a note describes, so a value can occasionally be off by several times what they show, above all where many bands cross near an edge, as in a supercell."}, "notes": ["The undoped values hang on the gap, and the coefficient above all on the assumption that electrons and holes have the same relaxation time. At 300 K they hold only for a perfect crystal, since a real one's defects can outnumber so few carriers.", "Each mass is that of one parabolic band with as many holes and the same conductivity or Seebeck coefficient. Those are of the holes alone, and count the undoped crystal's own among them.", "The values without an axis are for grains of all orientations side by side.", "While one sign of carrier conducts, the coefficient depends on how the relaxation time changes with energy, and not on its length. The second set of values has scattering in proportion to the density of states, which in doped crystals missed measurements by more, nearly always falling short, and sometimes had the wrong sign.", "The highest power factor is sought among the dopings of 10¹⁷ to 10²¹ per cm³ that give the coefficient the carriers' own sign, and leave the Fermi level within 0.5 eV of the gap.", "Doping only moves the Fermi level in the static crystal's bands, which is crude at 10²¹ per cm³. Phonon drag and polarons are left out, and whether the crystal can be so doped or so heated isn't calculated."], "caution": "Some of these results are doubtful; see the notes after them.", "structure": {"cell": {"a": 8.585, "c": 11.909}, "sites": [["Ba", "4d", 0, 0.5, 0.25], ["Ba", "4e", 0, 0, 0.1689], ["Ba", "4f", 0.3368, 0.3368, 0], ["Si", "8i", 0.1027, 0.7003, 0], ["Si", "8j", 0.2006, 0.2006, 0.3546]], "relaxed_in": "r²SCAN", "starting_structure": "a calculated one from the Materials Project"}, "values": {"net_doping_per_cm3": [1e+18, 1e+19, 1e+20, 1e+21], "seebeck_coefficient_microvolt_per_K": {"300 K": [594, 411, 218, 72], "600 K": [-142, 153, 294, 118], "900 K": [-174, -143, 157, 143]}, "seebeck_coefficient_with_scattering_by_density_of_states_microvolt_per_K": {"300 K": [450, 365, 171, 13], "600 K": [-308, -268, 188, 65], "900 K": [-218, -224, -162, 85]}, "seebeck_coefficient_by_axis_microvolt_per_K": {"a": {"300 K": [586, 400, 206, 46], "600 K": [-134, 155, 273, 97], "900 K": [-183, -154, 139, 128]}, "c": {"300 K": [760, 633, 427, 151], "600 K": [-175, 146, 387, 171], "900 K": [-139, -104, 217, 177]}}, "conductivity_over_relaxation_time_1e18_per_ohm_m_s": {"300 K": [0.02, 0.2, 1.9, 14], "600 K": [0.27, 0.26, 1.4, 11], "900 K": [1.4, 1.3, 1.4, 8.3]}, "conductivity_over_relaxation_time_by_axis_1e18_per_ohm_m_s": {"a": {"300 K": [0.029, 0.29, 2.7, 15], "600 K": [0.32, 0.31, 1.7, 11], "900 K": [1.7, 1.5, 1.6, 8.6]}, "c": {"300 K": [0.0028, 0.028, 0.34, 10], "600 K": [0.17, 0.14, 0.74, 9.0], "900 K": [0.96, 0.89, 1.0, 7.5]}}, "undoped_seebeck_coefficient_microvolt_per_K": {"300 K": -221, "600 K": -172, "900 K": -176}, "undoped_seebeck_coefficient_with_scattering_by_density_of_states_microvolt_per_K": {"300 K": -563, "600 K": -306, "900 K": -218}, "undoped_seebeck_coefficient_by_axis_microvolt_per_K": {"a": {"300 K": -160, "600 K": -164, "900 K": -186}, "c": {"300 K": null, "600 K": -202, "900 K": -142}}, "undoped_conductivity_over_relaxation_time_1e18_per_ohm_m_s": {"300 K": 0.0043, "600 K": 0.28, "900 K": 1.4}, "undoped_conductivity_over_relaxation_time_by_axis_1e18_per_ohm_m_s": {"a": {"300 K": 0.0054, "600 K": 0.33, "900 K": 1.7}, "c": {"300 K": null, "600 K": 0.18, "900 K": 0.96}}, "undoped_carriers_of_each_sign_per_cm3": {"300 K": 6.3e+16, "600 K": 4.8e+18, "900 K": 2.8e+19}, "fermi_level_below_the_valence_band_top_eV": {"300 K": [-0.12, -0.06, 0.0, 0.11], "600 K": [-0.22, -0.18, -0.07, 0.08], "900 K": [-0.26, -0.25, -0.15, 0.04]}, "conductivity_mass_in_electron_masses": {"300 K": [1.4, 1.4, 1.5, 2.1], "600 K": [2.0, 2.0, 2.1, 2.7], "900 K": [2.8, 2.8, 2.8, 3.4]}, "seebeck_mass_in_electron_masses": {"300 K": [2.4, 2.4, 2.4, 2.5], "600 K": [2.4, 2.4, 2.4, 2.2], "900 K": [2.2, 2.2, 2.2, 2.0]}, "highest_power_factor_over_relaxation_time_1e10_W_per_m_K2_s": {"300 K": 10, "600 K": 18, "900 K": 18}, "doping_at_that_power_factor_per_cm3": {"300 K": 2e+20, "600 K": 4e+20, "900 K": 7e+20}, "seebeck_coefficient_at_that_power_factor_microvolt_per_K": {"300 K": 153, "600 K": 179, "900 K": 172}, "gap_of_these_bands_eV": 0.33}, "ground_state": {"method": "r²SCAN", "program": "dft", "energy_above_hull_meV_per_atom": 0, "magnetic_order": "none"}, "notes_on_the_results": {"notes": ["The bands are r²SCAN's, corrected by a fit to HSE06's own levels at 33 k-points. Near the edges the fit misses a point that is left out of it by about 3 meV, on average.", "The bands have a gap of 0.33 eV, against a gap of 0.10 eV in r²SCAN with spin–orbit coupling. HSE06 was made self-consistent on a thin k-mesh, which can widen a narrow gap by about 0.05 eV.", "Within 0.3 eV of their top, the valence bands have maxima at Z (one valley, shared by 2 bands), at A (one valley, shared by 2 bands, 0.07 eV lower) and at Z (one valley, shared by 2 bands, 0.18 eV lower). Valleys with a barrier of under 15 meV between them count as one. Where two bands cross, the interpolation can make the crossing look like a valley.", "The sums count the calculated bands' states within 1.2 eV of the band edges, with BoltzTraP2's limit on the Fermi function's argument (fd._FD_XMAX) set to 60. For the second set, our script finds the mean squared velocity at each energy in bins of 0.005 meV, on up to eight randomly shifted k-meshes.", "BoltzTraP2 interpolated the bands from 144 k-points that symmetry leaves distinct, and misses further points near the edges by about 2 meV. The crystal's lattice planes lie up to 11.9 Å apart, so each k-point near a band edge was put on a line of 12 across the zone, at right angles to those planes. As a check, the sums were repeated with lines of half as many, and with a Fourier series that is smoother from one line to the next, each time with other random shifts. That changes the given tables of Seebeck coefficients and conductivities by 4% or less, with a coefficient's size taken as at least 86 μV/K and at most 500. Any that it changes by over 5%, or doesn't give, is null, as is an axis's coefficient wherever its conductivity is. So is any mass or power factor that rests on one, or itself changes by over 10%, or whose best doping isn't settled.", "The undoped crystal's own electrons and holes change the coefficient by 10 μV/K or more up to 10¹⁸ per cm³ at 300 K, up to 10¹⁹ at 600 K and up to 10²⁰ at 900 K, and the second set's often at heavier doping and lower temperature too. Those values, of which some even have their sign reversed, hang on the gap, and on giving electrons and holes the same relaxation time.", "The remaining notes are on the crystal's structure and ground state.", "In r²SCAN, a gap as narrow as this crystal's is often half the real one, or less."]}, "run_times": {"this_property": ["r²SCAN+SOC single point with band energies, 5 runs (28 atoms, 36 k-points): from 28 s (bands at 3 k-points) to 2.9 min (bands at 62 k-points) on 16 vCPUs, summing to 5.8 min.", "Gaussian-process model of a hybrid's correction to the bands, 3 runs: 1 to 2 s each on 4 vCPUs (AMD EPYC), summing to 5 s.", "HSE06+SOC single point with band energies, 3 runs (28 atoms, 4 k-points, light settings): from 2.2 min (bands at 9 k-points) to 8.3 min (bands at 12 k-points) on 32 vCPUs, summing to 15 min.", "r²SCAN+SOC single point with band energies, 2 runs (28 atoms, 36 k-points): 3.6 min (bands at 40 k-points) and 9.2 min (bands at 39 k-points) on 16 vCPUs (Intel Xeon).", "BoltzTraP2, band interpolation and Boltzmann transport, 3 runs (28 atoms, 18 bands): from 9 s (93 irreducible k-points) to 10 s (144 irreducible k-points) on 4 vCPUs (AMD EPYC), summing to 29 s.", "BoltzTraP2, band interpolation and search for valleys (28 atoms, 18 bands, 71 irreducible k-points): 3 s on 4 vCPUs (AMD EPYC).", "Together these used 13 vCPU-hours."]}}